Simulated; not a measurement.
{"formula": "TeSe2", "space_group": "R-3m", "property": "point defect", "of": {"defect": "Fe on Te's site"}, "method": {"name": "HSE06 supercell at one k-point, with the atoms held where r²SCAN+rVV10 left them after a search in PBEsol, and corrected for its size", "program": "VASP 6.6.1, with our DFT code for the band gap and the permittivities, and pydefect 0.10.1 for the correction", "known_error": "Twelve levels of V to Ni in five semiconductors, none an oxide or halide, lay 0.2 eV too near the valence band on average and up to 0.75."}, "notes": ["The remaining notes are on the crystal's structure and ground state.", "The ground state's two gaps alone don't show whether spin–orbit coupling has inverted the bands.", "With spin–orbit coupling a gap in r²SCAN+rVV10 is usually too narrow, unless the bands are inverted, so it needn't be nearer the real one than the gap without."], "caution": "Some of these results are doubtful; see the notes after them.", "structure": {"cell": {"a": 3.937, "c": 18.792}, "sites": [["Te", "3a", 0, 0, 0], ["Se", "6c", 0, 0, 0.2448]], "relaxed_in": "r²SCAN+rVV10", "starting_structure": "a calculated one from the Alexandria database"}, "values": {"stable_charges": null, "transition_levels": null}, "ground_state": {"method": "r²SCAN+rVV10", "program": "our DFT code", "energy_above_hull_meV_per_atom": 19, "magnetic_order": "none"}, "notes_on_the_results": {"notes": ["Charges from +2 to −4 were calculated, in a supercell of 48 atoms whose images lie 11.0 Å apart. There, at one mean-value k-point, away from Γ, VASP relaxed 34 defect structures with PBEsol, and then, with r²SCAN+rVV10, the best at each charge that the defect held. A relaxation stops, often at its first step in the second functional, once it is predicted to gain under 4 meV more in the first or 8 meV in the second, and that gain is counted. One that runs out of steps may have up to 50 meV left. The size correction (after Kumagai and Oba) uses a static permittivity of 10 to 165 by axis, from our DFT code's perturbation theory with r²SCAN. That functional gives this crystal a direct gap of only 0.25 eV, so the permittivity is a rough one, from a coarse k-mesh that avoids the points of high symmetry.", "VASP then ran HSE06 on three of the defect's structures and on the perfect cell, with the atoms held. Those are the states that were stable in r²SCAN or might become so, with any other spin that lay lowest in PBEsol but that neither of the two could hold, and the hybrid hasn't tested any other charge. The valence-band top is the perfect cell's highest level, moved by r²SCAN's step from its k-point to the true top, and the gap of 0.4 eV is HSE06's by our DFT code. These values leave out spin–orbit coupling, which narrows the ground state's gap by 0.12 eV.", "Its levels in HSE06 aren't settled, since not every run finished soundly.", "Counting from the valence-band top, the study from r²SCAN+rVV10's energies, in the same gap, has (+1/−1) at 0.12 eV.", "These further numbers aren't settled. By HSE06's own states, at 0 and −1, the charge is −1 throughout the gap.", "The remaining notes are on the crystal's structure and ground state.", "The crystal lies 19 meV per atom above another structure of this formula, one from the Materials Project in space group C2, whose strongest bonds, judged by their lengths, form chains.", "In r²SCAN+rVV10, a gap as narrow as this crystal's is often half the real one, or less."]}, "run_times": {"this_property": ["Our DFT code, r²SCAN single point, 2 runs (3 atoms): 6 s (108 k-points) and 6 s (500 k-points) on 4 vCPUs (AMD EPYC).", "Our DFT code, r²SCAN single point with band energies, 5 runs (3 atoms, 256 k-points): from 5 s (bands at 15 k-points) to 9 s (bands at 156 k-points) on 4 vCPUs (AMD EPYC), summing to 31 s.", "Our DFT code, HSE06 single point with band energies, 2 runs (3 atoms, 196 k-points, bands at 3 k-points): 26 to 27 s each on 16 vCPUs (AMD EPYC).", "Our DFT code, r²SCAN DFPT permittivity and Born charges with their ground state (3 atoms, 108 k-points): 91 s on 4 vCPUs (AMD EPYC).", "Our DFT code, r²SCAN DFPT Γ-point phonons with their ground state (3 atoms, 108 k-points): 2.6 min on 4 vCPUs (AMD EPYC).", "pydefect, finite-size charge corrections, 35 runs: 2 to 4 s each on 4 vCPUs, summing to 2.0 min.", "Its runs, timed or not, include those on the perfect crystal, and the semilocal search for the defect's structures."]}}